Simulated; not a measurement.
{"formula": "Ca4Ir6O19", "space_group": "I23", "property": "core-level shift in X-ray photoemission", "of": {"line": "O 1s", "reference": "IrO₂, in space group 136"}, "method": {"name": "r²SCAN without spin–orbit coupling, with a core electron lifted to the Fermi level on one atom in a supercell of 58 atoms, and the valence electrons relaxed (ΔSCF). Our own script subtracts the reference crystal's result", "program": "VASP 6.6.1 (and our DFT code for the ground state's spin–orbit coupling)", "known_error": "Our only tests on magnets were ten lines of Fe, Co, Ni, NiO, Co₃Sn₂S₂, CuBi₂O₄ and VN (to which r²SCAN gives moments), of which divalent Cu's lay 1.5 eV below the measured one, and the others from 0.7 below to 0.4 above, while in ionic oxides without moments most lines were about 1 eV too high."}, "notes": ["The spins were started in the crystal's antiferromagnetic order. The reference, IrO₂, is calculated with no moments allowed, so any shift includes what the moments themselves do.", "The sites of O are numbered as the structure lists them, and a value without a site is the mean over its atoms.", "A positive shift is a higher binding energy than the reference's. The initial-state part is from the level's depth in the ground state, and the screening part is positive where the hole is screened less well than in the reference. Satellites, vibrations and surfaces are left out.", "The level's depth is from the crystal's own cell, and the screening part from two runs of the supercell with the same settings, with the hole and without. There the hole's atom is a species of its own, and the others may have softer PAW files.", "The reference was calculated at its measured structure.", "The remaining notes are on the crystal's structure and ground state.", "Without a U, r²SCAN can turn an insulating oxide or halide with moments into a metal.", "The magnetic orders were compared without spin–orbit coupling, which is strong on Ir, and can change which is lowest.", "r²SCAN can give a metal moments that are too large, or that the real one lacks, and can choose the wrong order."], "caution": "Some of these results are doubtful; see the notes after them.", "values": {"binding_energy_from_the_fermi_level_eV": 528.74, "binding_energy_shift_eV": -1.26, "initial_state_part_eV": -1.34, "screening_part_eV": 0.07, "binding_energy_from_the_fermi_level_by_site_eV": {"O1": 527.54, "O2": 528.76, "O3": 528.83}, "binding_energy_shift_by_site_eV": {"O1": -2.46, "O2": -1.24, "O3": -1.17}, "initial_state_part_by_site_eV": {"O1": -3.68, "O2": -1.2, "O3": -1.21}, "screening_part_by_site_eV": {"O1": 1.22, "O2": -0.04, "O3": 0.03}, "counted_from": "the Fermi level", "reference_counted_from": "the Fermi level"}, "structure": {"cell": {"a": 9.075}, "sites": [["Ca", "8c", 0.1429, 0.1429, 0.1429], ["Ir", "12e", 0.1645, 0.5, 0], ["O", "2a", 0, 0, 0], ["O", "12d", 0.3574, 0, 0], ["O", "24f", 0.0052, 0.2862, 0.3263]], "relaxed_in": "r²SCAN", "starting_structure": "a calculated one from the Alexandria database"}, "ground_state": {"method": "r²SCAN", "program": "Our DFT code, and our DFT code for spin–orbit coupling, in r²SCAN's locally collinear form", "energy_above_hull_meV_per_atom": 36, "magnetic_order": "antiferromagnetic"}, "notes_on_the_results": {"notes": ["A magnetic oxide or halide that has no gap here may be a false metal, whose orbitals can rearrange throughout the supercell once the hole lowers the symmetry, and so make the hole too cheap. A cell of 116 atoms gives the same cost within 0.1 eV, which shows no sign of such a rearrangement. It doesn't tell whether the real crystal has a gap.", "The remaining notes are on the crystal's structure and ground state.", "Spin–orbit coupling takes the ground state's density of states at the Fermi level from 0.19 to 0.29 per eV per atom.", "By the formula's charges, its Ir has four 5d electrons, and in an octahedron spin–orbit coupling usually leaves such an ion with no moment (J = 0). So the real crystal may well have no moments on Ir, and no order of them. In our tests K₂OsBr₆ and Ba₂YIrO₆ kept their moments even with the coupling, though both are really non-magnetic (Warzanowski et al., doi:10.1103/PhysRevB.108.125120, 2023; and Hammerath et al., arXiv:1707.06027, 2017).", "Spin–orbit coupling takes the ground state's largest spin moment from 0.64 to 0.42 μB.", "The run with the coupling was started afresh, and also from larger moments. The starts ended within 0.1 meV per atom of each other, and the first is given.", "With spin–orbit coupling, Ir's spin density can point many ways within each atom, and r²SCAN has no unique form for that. The run with it takes the locally collinear form, which follows the spin's direction at each point. The gap and Ir's spin can depend strongly on that choice, and on the code. The projected form, which is our DFT code's default and takes only the spin along one axis, tends to give narrower gaps, and the multicollinear form wider ones. None is known to be the most accurate."]}, "run_times": {"this_property": ["VASP, r²SCAN ground state with its core levels, 2 runs: 61 s (6 atoms, 1,408 k-points) and 50 min (58 atoms, 128 k-points, spin-polarised) on 16 vCPUs.", "VASP, r²SCAN ΔSCF core-level binding energy from a ground state and a core-hole run, 7 runs: from 15 min (48 atoms, 75 k-points) to 2.3 h (116 atoms, 16 k-points, spin-polarised) on 16 vCPUs, summing to 6.5 h.", "Together these used 117 vCPU-hours.", "Its runs, timed or not, include those on its reference."]}}